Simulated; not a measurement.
{"formula": "La3Co13B2", "space_group": "P6/mmm", "property": "plasma frequency and Fermi velocity", "method": {"name": "r²SCAN", "program": "The DFT code and BoltzTraP2 26.3.1", "known_error": "In our tests on 28 metals, its plasma frequencies missed the measured ones by 13% in the median and were mostly too high, most of all in the magnets Fe and FeSn, at 1.7 and 2.6 times the measured."}, "notes": ["BoltzTraP2 interpolated the bands from 455 irreducible k-points. The sums over the Fermi surface are at 300 K, without spin–orbit coupling. The plasma frequency is Drude's, unscreened. All electrons are taken to have one mean free path λ, which isn't calculated. Correlations that make electrons heavier are left out.", "These are the figures of the magnetic order that is given, and can change much with that order.", "The remaining notes are on the crystal's structure and ground state.", "r²SCAN puts the magnetic metals Cr, Fe and Co too low in energy beside many of their compounds, so one that has been made can seem unstable, most of all where that element is among its competing phases.", "r²SCAN can give a metal moments that are too large, or that the real one lacks, and can choose the wrong order."], "structure": {"cell": {"a": 5.159, "c": 10.553}, "sites": [["La", "1a", 0, 0, 0], ["La", "2e", 0, 0, 0.319], ["Co", "3g", 0.5, 0, 0.5], ["Co", "4h", "1/3", "2/3", 0.3215], ["Co", "6i", 0.5, 0, 0.135], ["B", "2c", "1/3", "2/3", 0]], "relaxed_in": "r²SCAN", "starting_structure": "a guess, made by putting other elements into another crystal's structure, and relaxing or resizing it with learned potentials"}, "values": {"plasma_frequency_eV": 2.96, "rms_fermi_velocity_1e5_m_per_s": 2.2, "resistivity_times_mean_free_path_1e-16_ohm_m2": 16.5, "lowest_plasma_frequency_eV": 2.73, "highest_plasma_frequency_eV": 3.37, "resistivity_times_mean_free_path_along_best_axis_1e-16_ohm_m2": 15.5, "resistivity_times_mean_free_path_along_worst_axis_1e-16_ohm_m2": 19.0, "spin_polarisation_of_current_percent": 50}, "ground_state": {"method": "r²SCAN", "program": "dft", "energy_above_hull_meV_per_atom": 94, "magnetic_order": "ferromagnetic"}, "notes_on_the_results": {"notes": ["The plasma frequency is 2.73 eV in the ab plane and 3.37 along c, with a root mean square of 2.96.", "The resistivity times λ is 15.5 × 10⁻¹⁶ Ω m² in the ab plane and 19.0 along c, with a harmonic mean of 16.5.", "The mean plasma frequency is 2.56 eV for the majority spin and 1.48 eV for the minority spin, which add in squares. In these sums the two spins have 0.16 and 0.77 states per eV and atom, with root-mean-square velocities of 4.56 and 1.21 × 10⁵ m/s. With one relaxation time, the current's spin polarisation is 50%, in favour of the majority spin."]}, "run_times": {"this_property": ["r²SCAN single point with band energies, 11 runs (18 atoms, 600 k-points, spin-polarised): from 35 s (bands at 84 k-points) to 2.2 min (bands at 160 k-points) on 16 vCPUs, summing to 14 min.", "BoltzTraP2, band interpolation and Boltzmann transport, 4 runs (18 atoms): from 6 s (31 bands, 36 irreducible k-points) to 12 s (30 bands, 455 irreducible k-points) on 4 vCPUs (AMD EPYC), summing to 30 s.", "Together these used 3.7 vCPU-hours."]}}